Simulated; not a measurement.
{"formula": "Gd2AuAl6Si4", "space_group": "R-3m", "property": "Bader charges", "method": {"name": "r²SCAN, with Bader's analysis of the density", "program": "our DFT code", "known_error": "In our tests on over 100 crystals, our DFT code's and VASP's mean charges of an element differed by 0.01 e in the median, and by about 0.3 e at most, in perchlorates, where our DFT code's match a calculation with all the electrons."}, "notes": ["Sites are numbered by element in the order of the structure's list, and are given only where an element's atoms differ by 0.05 e or more.", "A Bader charge is not an oxidation state: in a salt it's usually smaller, and in an alloy it also counts how the atoms share the space.", "Our own script averages the atoms' charges, and gives any maximum of the density on a bond between two like atoms of a non-metal or metalloid to those atoms.", "Electrons between the atoms, as in an electride, count as an atom's unless the density has a maximum there.", "The values leave out spin–orbit coupling.", "The remaining notes are on the crystal's structure and ground state.", "r²SCAN can choose the wrong magnetic order in a metal."], "caution": "The crystal's structure or ground state is in some doubt; see the notes after the results.", "values": {"mean_charges_e": {"Gd": 1.5, "Au": -4.01, "Al": 1.85, "Si": -2.53}, "charges_of_unlike_sites_e": {"Al1": 1.82, "Al2": 1.8, "Al3": 1.94}, "mean_basin_volumes_Å3": {"Gd": 18.6, "Au": 38.6, "Al": 8.0, "Si": 33.4}}, "structure": {"cell": {"a": 4.185, "c": 50.895}, "sites": [["Gd", "6c", 0, 0, 0.4341], ["Au", "3a", 0, 0, 0], ["Al", "6c", 0, 0, 0.051], ["Al", "6c", 0, 0, 0.1851], ["Al", "6c", 0, 0, 0.3172], ["Si", "6c", 0, 0, 0.1354], ["Si", "6c", 0, 0, 0.2668]], "relaxed_in": "r²SCAN", "starting_structure": "a measured one from the Crystallography Open Database"}, "ground_state": {"method": "r²SCAN", "program": "our DFT code", "energy_above_hull_meV_per_atom": 0, "magnetic_order": "ferromagnetic", "kind_of_order_is_decided_in_this_method": false}, "notes_on_the_results": {"notes": ["The remaining notes are on the crystal's structure and ground state.", "The magnetic order is undecided, since the lowest states are too close to rank with confidence."]}, "run_times": {"this_property": ["Our DFT code, r²SCAN single point with Bader charges (13 atoms, 361 k-points, spin-polarised): 27 s on 16 vCPUs (AMD EPYC)."]}}